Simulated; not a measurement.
{"formula": "ScPdZn", "space_group": "Cmcm", "property": "orbital make-up of the electronic states", "method": {"name": "r²SCAN, with Löwdin's projections of the states", "program": "our DFT code", "known_error": "In our tests on 61 crystals, our DFT code and VASP agreed within 0.05 eV on a centre and 1 point on a share nine times in ten, but another choice of orbitals often changes a share by 10 to 60% of itself, and typically moves a centre by 0.1 eV, or by 0.3 for an early metal's d and 0.7 for a metal's p."}, "notes": ["Our DFT code projects the states on free atoms' orbitals, made orthogonal by Löwdin's method, and our own script averages over energy, so counts and shares are approximate.", "A shell's centre is the mean energy of the middle 80% of its filled states, over all its element's atoms, and its marks are the means around their 10% and 90% points. Its count includes its share of the bonds, so a formally empty shell has one too.", "In our tests against measurement (in arXiv:1505.05245 and arXiv:2007.11150), r²SCAN put the d states of Zn and Cd 1.6 to 3.2 eV too high.", "Energies are from the Fermi level, and states are counted down to −12 eV, or −17 for Sc 3d and Zn 3d. A shell may have gaps between its marks, so its centre is a mean and needn't be a level. Weight in a distant band can pull a mark far out, and the centre too.", "Densities of states are of both spins, and are converged to about 5%, except beside narrow peaks and in dips. Those at the Fermi level are averaged over about 0.1 eV, so beside a steep edge they take in its tail.", "The rest of the states lies in shells that aren't named, such as most elements' outer s, or in no orbital, as between the atoms. Most metals' empty p shells aren't projected on, so their neighbours' counts and shares take in part of that weight.", "The d shell of Sc is wide enough to take in part of the neighbours' states, so its weight in the filled states and at the Fermi level can be too high."], "caution": "The crystal's structure or ground state is in some doubt; see the notes after the results.", "structure": {"cell": {"a": 4.268, "b": 9.131, "c": 5.252}, "sites": [["Sc", "4c", 0, 0.2929, 0.25], ["Pd", "4c", 0, 0.5961, 0.25], ["Zn", "4a", 0, 0, 0]], "relaxed_in": "r²SCAN", "starting_structure": "a calculated one from the Materials Project"}, "values": {"filled_shells": {"Sc 3d": {"electrons_per_atom": 1.9, "centre_eV": -2.0, "lower_mark_eV": -5.0, "upper_mark_eV": -0.2}, "Pd 4d": {"electrons_per_atom": 9.4, "centre_eV": -3.65, "lower_mark_eV": -4.8, "upper_mark_eV": -2.7}, "Zn 3d": {"electrons_per_atom": 10.0, "centre_eV": -7.42, "lower_mark_eV": -7.8, "upper_mark_eV": -7.0}}, "states_at_the_fermi_level_per_eV_per_atom": 0.53, "mean_states_per_eV_per_atom_in_ranges_from_the_fermi_level": {"−1.5 to 0 eV": 0.46, "−0.3 to 0 eV": 0.59, "0 to 0.3 eV": 0.53, "0 to 1.5 eV": 0.67}, "shares_at_the_fermi_level_percent": {"Sc 3d": 54, "Pd 4d": 7, "Zn 3d": 1, "the rest": 38}, "states_at_the_fermi_level_per_eV_per_atom_of_its_element": {"Sc 3d": 0.87, "Pd 4d": 0.11, "Zn 3d": 0.009}}, "ground_state": {"method": "r²SCAN", "program": "our DFT code", "energy_above_hull_meV_per_atom": 0, "magnetic_order": "none"}, "notes_on_the_results": {"notes": ["Within 1.5 eV of the Fermi level the density of states, per eV and atom and averaged over about 0.1 eV, is highest (1.00) at the upper end of that range. Within 1.5 eV of the Fermi level it is lowest (0.33) at the lower end of that range.", "The remaining notes are on the crystal's structure and ground state.", "Learned potentials relaxed some other structures of this formula and put them higher, and DFT didn't calculate them, so one may still be lower."]}, "run_times": {"this_property": ["Our DFT code, r²SCAN single point with density of states (6 atoms, 567 k-points, 3,757-point k-mesh for the density of states): 8 s on 16 vCPUs (AMD EPYC)."]}}